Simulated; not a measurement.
{"formula": "AgBeF3", "space_group": "C2/c", "property": "electric field gradients and quadrupole couplings", "method": {"name": "r²SCAN", "program": "dft", "known_error": "In our tests on 74 crystals, 83 quadrupole couplings of various elements lay typically 10% from the measured ones, and within 25% four times in five, though small ones can be far off."}, "notes": ["The gradients are for atoms at rest. Vzz is the tensor's principal value of largest size. A coupling is the size of eQVzz/h, for the isotope's tabulated quadrupole moment Q (Stone, IAEA, INDC(NDS)-0833, 2021). A site's number counts its element's sites in the structure's order.", "The remaining notes are on the crystal's structure and ground state.", "r²SCAN puts Cu's and Ag's filled d levels too high, so such a compound's gap is typically 1 to 2 eV too narrow, and can close."], "caution": "Some of these results are doubtful; see the notes after them.", "structure": {"cell": {"a": 10.107, "b": 10.256, "c": 4.756, "beta": 93.52}, "sites": [["Ag", "4e", 0, 0.1049, 0.25], ["Ag", "4e", 0, 0.7086, 0.25], ["Be", "8f", 0.209, 0.4192, 0.2747], ["F", "8f", 0.1402, 0.0903, 0.7184], ["F", "8f", 0.1372, 0.296, 0.1841], ["F", "8f", 0.163, 0.4627, 0.5736]], "relaxed_in": "r²SCAN", "starting_structure": "a calculated one from the Open Quantum Materials Database"}, "values": {"sites": {"Ag1": {"Vzz_1e21_V_per_m2": 6.15, "asymmetry": 0.41}, "Ag2": {"Vzz_1e21_V_per_m2": -5.04, "asymmetry": 0.56}, "Be": {"Vzz_1e21_V_per_m2": -0.3, "asymmetry": 0.83, "Vzz_axis": "at 26° to its shortest bond (to F)", "isotope": "9Be", "quadrupole_coupling_size_MHz": 0.385, "highest_NQR_line_MHz": 0.214}, "F1": {"Vzz_1e21_V_per_m2": 5.46, "asymmetry": 0.34}, "F2": {"Vzz_1e21_V_per_m2": 7.09, "asymmetry": 0.65}, "F3": {"Vzz_1e21_V_per_m2": 7.5, "asymmetry": 0.71}}}, "ground_state": {"method": "r²SCAN", "program": "dft", "energy_above_hull_meV_per_atom": 9, "magnetic_order": "none"}, "notes_on_the_results": {"notes": ["Where the asymmetry is near 1, Vzz's sign and axis say little."]}, "run_times": {"this_property": ["r²SCAN single point with electric field gradients (20 atoms, 168 k-points): 8 s on 16 vCPUs (Intel Xeon)."]}}